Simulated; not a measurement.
{"formula": "Y3Rh2Si3", "space_group": "Cmcm", "property": "dilute substitutional solute", "of": {"solute": "Sr"}, "method": {"name": "r²SCAN supercell, relaxed in a fixed cell and corrected for its strain", "program": "dft", "known_error": "In pure non-magnetic metals, plain r²SCAN missed 22 measured heats of solution by 0.13 eV on average and up to 0.5, 32 changes of volume by 0.6 Å³ and up to 3.8, with transition metals' the worst, and 18 bindings with a vacancy by 0.07 eV and up to 0.2, and all three heats at saturation were 0.3 to 0.7 eV too high; no compound was checked."}, "notes": ["One atom of Sr took the place of one of Y or Si or Rh in a supercell of 80 atoms that repeats every 10.7 Å, and the atoms were relaxed in the fixed cell. Each of five unlike sites was calculated.", "An element's sites are numbered in the order in which the structure lists them."], "structure": {"cell": {"a": 4.177, "b": 10.655, "c": 13.749}, "sites": [["Y", "4c", 0, 0.1445, 0.25], ["Y", "8f", 0, 0.4203, 0.1136], ["Rh", "8f", 0, 0.2854, 0.5794], ["Si", "4c", 0, 0.8361, 0.25], ["Si", "8f", 0, 0.1117, 0.0396]], "relaxed_in": "r²SCAN", "starting_structure": "a calculated one from the Materials Project"}, "values": {"replaces": "Y", "site": ["Y", "4c", 0, 0.1445, 0.25], "heat_of_solution_from_its_element_eV": 0.67, "chemical_potential_of_the_replaced_atom_for_that_heat_from_its_element_eV": -0.7, "heat_of_solution_at_saturation_eV": 0.8, "change_of_volume_Å3_per_solute_atom": 6.8}, "ground_state": {"method": "r²SCAN", "program": "dft", "energy_above_hull_meV_per_atom": 5, "magnetic_order": "none"}, "notes_on_the_results": {"notes": ["Its heat of solution on Y1 is 0.67 eV, counted from fcc Sr (space group Fm-3m, ferromagnetic in r²SCAN, unlike the real metal; the moments lower that metal by about 8 meV per Sr atom). That is for the growth of the host that favours the solute most, with a chemical potential, counted from the element at 0 K, of −0.70 eV for Y, in equilibrium with solid YRhSi from the Materials Project and solid YRh₂Si₂ from the Materials Project. The heat would be 0.96 eV on Y2, 2.70 eV on Si2, 3.17 eV on Rh and 3.74 eV on Si1, in the growth that favours each. So those differences needn't be site preferences. The Sr prefers the site of Y1 to that of Si2 by 2.19 eV where the host is grown poorest in Y or Rh, and the site of Y1 to that of Si2 by 1.86 eV where it is poorest in Si. At saturation the heat on Y1 is 0.80 eV, with chemical potentials, counted from the elements at 0 K, of −0.12 eV for Sr and −0.70 eV for Y, in equilibrium with solid YRhSi from the Materials Project, solid Y₂RhSi₂ from the Materials Project, solid Sr₂Si from the Materials Project and solid YRh₂Si₂ from the Materials Project. The higher the heat at saturation, the less dissolves.", "With the Sr on Y1, relaxing moves the nearest atoms: 5 Si by 0.07 Å outwards on average; 4 Rh by 0.06 Å outwards; 2 Y by 0.02 Å inwards. The Sr ends 0.10 Å off the site, and as nearest neighbours has 5 Si at 2.98 to 3.29 Å, 4 Rh at 3.31 Å and 2 Y at 3.56 Å. By the cell's stress and the host's bulk modulus, each atom of Sr would swell the crystal by 6.8 Å³, or 36% of a mean atom's volume. This state has no moments, and no run started with one on the solute.", "On Y2 the Sr would change the volume by +7.2 Å³, and has 7 Si at 3.02 to 3.50 Å, 4 Rh at 3.16 to 3.20 Å and 2 Y at 3.48 to 3.58 Å. On Si2 it would change the volume by +20.0 Å³, and has 3 Rh at 2.66 to 2.72 Å, 1 Si at 3.04 Å and 3 Y at 3.11 to 3.17 Å. On Rh it would change the volume by +19.8 Å³, and has 4 Si at 2.78 to 2.83 Å, 5 Y at 3.12 to 3.30 Å and 2 Rh at 3.28 Å. On Si1 it would change the volume by +17.9 Å³, and has 2 Rh at 2.87 Å and 6 Y at 3.15 to 3.19 Å.", "No site between the atoms was calculated. Each cell was relaxed again after the Sr had been pushed 0.3 Å off its place, so that no symmetry could hold it. That gained no more than 0.02 eV. A lower form may still have been missed. Zero-point motion and the entropy of vibrations are left out."]}, "run_times": {"this_property": ["Choice of a supercell: 3 s on 16 vCPUs (AMD EPYC).", "r²SCAN single point, 13 runs: from 65 s (16 atoms, 600 k-points) to 18 min (80 atoms, 120 k-points, spin-polarised) on 16 vCPUs (AMD EPYC), summing to 59 min.", "r²SCAN relaxation in a fixed cell, 17 runs (80 atoms, 18 k-points): from 50 s (4 steps) to 11 min (spin-polarised, 7 steps) on 16 vCPUs (AMD EPYC), summing to 46 min.", "Together these used 28 vCPU-hours.", "Its runs, timed or not, include those on the perfect crystal, but not any shared ones behind its elements' energies and its competing phases."]}}